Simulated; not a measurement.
{"formula": "PdSi64", "space_group": "P-43m", "property": "band gap under pressure", "method": {"name": "r²SCAN, from cells of slightly less and more volume with the shape and atoms relaxed, at 0 K", "program": "dft", "known_error": "In our tests of r²SCAN on nine mostly stiff crystals without moments, the gap's dE/d ln V was on average 1.0 eV from the measured one and its dE/dP 7 meV per GPa, though a soft crystal's error per GPa can be many times that."}, "notes": ["The remaining notes are on the crystal's structure and ground state.", "In an intermetallic compound, boride, carbide or silicide of a transition metal, the gap in r²SCAN can be too wide as well as too narrow."], "structure": {"cell": {"a": 10.911}, "sites": [["Pd", "1a", 0, 0, 0], ["Si", "4e", 0.1301, 0.1301, 0.1301], ["Si", "4e", 0.2533, 0.2533, 0.2533], ["Si", "4e", 0.625, 0.625, 0.625], ["Si", "4e", 0.7499, 0.7499, 0.7499], ["Si", "6f", 0.2519, 0, 0], ["Si", "6g", 0.2501, 0.5, 0.5], ["Si", "12h", 0.2499, 0.5, 0], ["Si", "12i", 0.1253, 0.1253, 0.6248], ["Si", "12i", 0.3758, 0.3758, 0.1246]], "relaxed_in": "r²SCAN", "starting_structure": "a calculated one from the Open Quantum Materials Database"}, "values": {"gap_slope_with_pressure_meV_per_GPa": -13.7, "gap_slope_with_log_volume_eV": 1.33, "least_direct_gap_slope_with_log_volume_eV": null, "hydrostatic_bulk_modulus_GPa": 97.4}, "ground_state": {"method": "r²SCAN", "program": "dft", "energy_above_hull_meV_per_atom": 27, "band_gap_eV": 0.73, "magnetic_order": "none"}, "notes_on_the_results": {"notes": ["With 2% less and more volume (steps of 0.02 in ln V), and the shape and atoms relaxed, the pressure changes by +2.03 and −1.87 GPa, which is a bulk modulus of 97.4 GPa.", "The r²SCAN gap changes by −28 meV when squeezed and by +25 meV when stretched, so dE/d ln V is 1.33 eV and dE/dP is −13.7 meV per GPa.", "The least direct gap is given no slope, since the cell folds the bands of a smaller one."]}, "run_times": {"this_property": ["r²SCAN relaxation in a fixed cell, 3 runs (65 atoms, 32 k-points): from 31 s to 42 s (both of those: 3 steps) on 16 vCPUs (AMD EPYC), summing to 1.9 min.", "r²SCAN single point with band energies, 3 runs (65 atoms, 3×3×3 k-mesh, bands at 20 k-points): 40 to 61 s each on 16 vCPUs, summing to 2.5 min.", "Together these used 71 vCPU-minutes."]}}